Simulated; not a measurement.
{"formula": "Cs2Hg3I8", "space_group": "Cm", "property": "the gap and the moments in HISS, a hybrid with two range separations", "method": {"name": "a middle-range hybrid, starting from the crystal as relaxed in r²SCAN+rVV10", "program": "dft", "run_in": "HISS", "in_general": "HISS has exact exchange only at middle range (Lucero et al., 2012). Spin–orbit coupling and zero-point motion are left out. Allowing for those, in our tests it usually beat HSE06 in main-group semiconductors above 1.5 eV (tetrahedral ones mostly within 0.3), copper and silver halides, and wide-gap ionic crystals, though there it stays too narrow. Narrower gaps were too wide, and transition-metal oxides' by up to 3 eV. The DFT code gives the levels and the moments, and our own scripts find the band edges among them.", "caveats": ["Spin–orbit coupling, which is left out, may narrow this gap. In our tests on 207 iodides, pooled over methods from PBE and r²SCAN to hybrids and G₀W₀, it took 0.2 eV off the gap in the median, and up to 0.5.", "The authors of HISS fitted its three parameters partly to the band gaps of a small set of solids, and this crystal may have been among them."]}, "notes": ["The DFT code calculated the crystal as relaxed in r²SCAN+rVV10, with no atom moved, in HISS, which has exact exchange only at middle range, on PBE: at most 36%, where two electrons are 0.8 Å apart, and none where they meet or are far apart."], "structure": {"cell": {"a": 7.37, "b": 21.858, "c": 7.665, "beta": 110.16}, "sites": [["Cs", "4b", 0, 0.1309, 0], ["Hg", "2a", 0.2257, 0, 0.5516], ["Hg", "4b", 0.3784, 0.1942, 0.6405], ["I", "2a", 0.3204, 0, 0.9272], ["I", "2a", 0.8759, 0, 0.2753], ["I", "4b", 0.0101, 0.3067, 1.0202], ["I", "4b", 0.4606, 0.3086, 0.4961], ["I", "4b", 0.4777, 0.0943, 0.4646]], "relaxed_in": "r²SCAN+rVV10", "starting_structure": "a calculated one from the Materials Project"}, "values": {"band_gap_by_HISS_in_eV": 2.95, "excess_of_the_least_direct_gap_over_the_band_gap_by_HISS_in_eV": 0}, "notes_on_the_results": {"notes": ["Band gap (HISS): 2.95 eV, direct, at Γ. Spin–orbit coupling, which is left out, may narrow this gap. In our tests on 207 iodides, pooled over methods from PBE and r²SCAN to hybrids and G₀W₀, it took 0.2 eV off the gap in the median, and up to 0.5. r²SCAN+rVV10's own gap is 2.03 eV, and direct."]}, "run_times": {"this_calculation": ["HISS single point with band energies (13 atoms, 20 k-points, bands at 4 k-points): 4.1 min on 32 vCPUs (Intel Xeon)."]}}